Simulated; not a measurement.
{"formula": "YSe2", "space_group": "Immm", "property": "effective masses", "method": {"name": "r²SCAN+rVV10 without spin–orbit coupling or phonons, as the bare bands' conductivity masses, averaged over each edge's carriers at 300 K", "program": "The DFT code and BoltzTraP2 26.3.1"}, "notes": ["A carrier's mass is the harmonic mean over directions.", "The distance to the next band is the least at one k-point, among the states within 0.1 eV of the edge.", "Coordinates of k are in the reciprocal axes of the conventional cell."], "caution": "Some of these results are doubtful; see the notes after them.", "values": {"electron_mass_mₑ": 0.38, "electron_masses_by_direction_mₑ": {"along b": 0.13, "along c": 4.1, "along a": 11}, "electron_density_of_states_mass_mₑ": 2.0, "effective_density_of_conduction_states_at_300_K_per_cm3": 7.4e+19, "conduction_bottom_at": "near k = (0, 0.5, 0)", "distance_to_the_next_conduction_band_eV": 1.01, "hole_mass_mₑ": 0.44, "hole_masses_by_direction_mₑ": {"along b": 0.22, "along a": 0.49, "along c": 2.6}, "hole_density_of_states_mass_mₑ": 0.62, "effective_density_of_valence_states_at_300_K_per_cm3": 1.2e+19, "valence_top_at": "zone-boundary point k = (0, 0, 1)", "distance_to_the_next_valence_band_eV": 0.42}, "structure": {"cell": {"a": 4.062, "b": 5.643, "c": 13.27}, "sites": [["Y", "4i", 0, 0, 0.3496], ["Se", "4g", 0, 0.2878, 0], ["Se", "4j", 0.5, 0, 0.2057]], "relaxed_in": "r²SCAN+rVV10", "starting_structure": "a calculated one from the Materials Project"}, "ground_state": {"method": "r²SCAN+rVV10", "program": "dft", "energy_above_hull_meV_per_atom": 41, "magnetic_order": "none"}, "notes_on_the_results": {"notes": ["The gap of these bands, 0.38 eV, is well under HSE06's with spin–orbit coupling, 0.89, so a light band's mass is probably too light.", "The remaining notes are on the crystal's structure and ground state.", "Another structure of this formula, one built by analogy with a form of PmSe₂, in space group P2_1/c, lies 29 meV per atom below the crystal.", "In r²SCAN+rVV10, a gap as narrow as this crystal's is often half the real one, or less."], "on_the_method": {"known_error": "These bands' gap is far from HSE06's, which our tests don't cover, and a light band's mass can then be off by a factor of two or more."}}, "run_times": {"this_property": ["r²SCAN+rVV10 single point with band energies, 2 runs (6 atoms, 160 k-points): 9 s (bands at 1 k-point) and 10 s (bands at 65 k-points) on 4 vCPUs (AMD EPYC).", "r²SCAN+rVV10 single point with band energies, 5 runs (6 atoms, 160 k-points): from 6 s (bands at 257 k-points) to 9 s (bands at 320 k-points) on 16 vCPUs (AMD EPYC), summing to 40 s.", "BoltzTraP2, band interpolation and Boltzmann transport (6 atoms, 3 bands, 794 irreducible k-points): 44 s on 4 vCPUs (AMD EPYC).", "Together these used 15 vCPU-minutes."]}}